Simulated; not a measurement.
{"formula": "BaAu2InSn", "space_group": "P4/nmm", "property": "surface energy and work function", "of": {"face": "(1 0 0)", "termination": "BaAu2InSn, with BaAu2InSn at 2.48 Å beneath it as cut"}, "method": {"name": "r²SCAN on a slab", "program": "dft"}, "notes": ["The slab is bare and stoichiometric. A learned potential (PET-OMat) chose its cut and starting positions, from which r²SCAN relaxed it.", "The values leave out spin–orbit coupling."], "caution": "Some of these results are doubtful; see the notes after them.", "structure": {"origin_choice": 2, "cell": {"a": 4.949, "c": 10.815}, "sites": [["Ba", "2c", 0.25, 0.25, 0.2467], ["Au", "2a", 0.75, 0.25, 0], ["Au", "2c", 0.25, 0.25, 0.6276], ["In", "2c", 0.25, 0.25, 0.8831], ["Sn", "2b", 0.75, 0.25, 0.5]], "relaxed_in": "r²SCAN", "starting_structure": "a calculated one from the Open Quantum Materials Database", "slab": {"atoms": 30, "thickness_A": 14.8, "surface_cell": {"a": 4.95, "b": 10.82, "gamma": 90.0}}}, "values": {"surface_energy_J_per_m2": null, "work_function_eV": null}, "ground_state": {"method": "r²SCAN", "program": "dft", "energy_above_hull_meV_per_atom": 23, "magnetic_order": "none"}, "notes_on_the_results": {"notes": ["More than 3.5 Å below the face, neighbouring atoms move 0.6 Å against each other as the slab relaxes, so it may no longer be a piece of this crystal. So its figures are unreliable, and none is given as a value.", "The cut breaks 11.2 Ba–Au (3.64 to 3.75 Å), 7.5 Ba–In (3.77 Å), 3.7 Au–In (2.78 Å), 3.7 Au–Sn (2.83 Å) and 3.7 Ba–Sn (3.69 Å) bonds per nm², for the two new faces together."], "on_the_method": {"known_error": "None applies, since it gives no value."}}, "run_times": {"this_property": ["The learned potential PET-OMat, first guess at the structure, which DFT may not use (10 atoms): 9 s on 4 vCPUs (AMD EPYC).", "The learned potential PET-OMat, screening and relaxations of candidate slabs, 3 runs (at most 112 atoms): from 27 s (1 face) to 7.2 min (13 faces) on 16 vCPUs (AMD EPYC), summing to 8.6 min.", "r²SCAN relaxation in a fixed cell, 4 runs (cell with vacuum): from 66 s (20 atoms, 64 k-points, 4 steps) to 1.7 min (40 atoms, 18 k-points, 5 steps) on 16 vCPUs (Intel Xeon), summing to 5.5 min.", "r²SCAN single point, 8 runs: from 7 s (10 atoms, 726 k-points) to 1.7 min (40 atoms, 40 k-points, cell with vacuum) on 16 vCPUs, summing to 6.8 min.", "Together these used 5.6 vCPU-hours.", "These runs were for 4 cuts of its faces together."]}}